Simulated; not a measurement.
{"formula": "BaCu2Te2", "space_group": "Pnma", "property": "band gap's change with temperature", "method": {"name": "the non-adiabatic theory of Allen, Heine and Cardona, with r²SCAN's electrons and harmonic phonons from displaced atoms in a supercell", "program": "VASP 6.6.1, with our DFT code for the Born charges and the electronic permittivity; UPET 0.3.1 for the learned potentials; phonopy 4.13.0 to test the phonons; and our own scripts for the force constants, the longest polar waves and Fröhlich's estimate", "known_error": "In our tests on tetrahedral group IV, III–V and II–VI semiconductors, 12 slopes near 300 K were typically 12% off measurement, mostly too gentle, and 15 zero-point shifts 40% off (most against the values in Miglio et al., arXiv:2011.12765), mostly too large in size, but other crystals may err far more: in LiH the method missed nearly all of the gap's measured fall from 0 to 300 K."}, "notes": ["Each shift, and each change of the cell, is from the static crystal, whose atoms are at rest. A band edge's shift is positive upward in energy. The edges' wave vectors are the ground state's, and a real or warm crystal may order its valleys otherwise. Excitons, spin–orbit coupling and the phonons' anharmonicity are left out.", "The phonons were calculated in one supercell, of 60 atoms and with one wave vector for its electrons, and interpolated to a mesh of 8×16×8, with a correction for longer polar waves.", "With Te, spin–orbit coupling can change an edge and its shift.", "The vibrations are calculated without rVV10, in the cell that was relaxed with it.", "The real gap of some compounds of Cu widens with warming. If this is such a crystal, even the slope's sign may be wrong. After our tests, and with our DFT code, this method gave PbTe +0.03 meV/K in all and −0.08 at a fixed lattice, against a measured +0.3 to +0.5 (quoted in arXiv:1809.02643).", "Fröhlich's binding, αħω, is what the field of the polar phonons alone would give a carrier at its band edge, and is only for comparison. Its mass is the square of the mean of √m over directions and over the edge's bands, a polar phonon's energy from the edge.", "A band edge's k is in the reciprocal vectors of the cell that is given.", "The remaining notes are on the crystal's structure and ground state.", "r²SCAN+rVV10 puts Cu's and Ag's filled d levels too high, so such a compound's gap is typically 0.6 to 1.1 eV too narrow, and can close.", "With spin–orbit coupling a gap in r²SCAN+rVV10 is usually too narrow, so it needn't be nearer the real one than the gap without."], "caution": "Some of these results are doubtful; see the notes after them.", "structure": {"cell": {"a": 10.025, "b": 4.42, "c": 11.434}, "sites": [["Ba", "4c", 0.242, 0.25, 0.1772], ["Cu", "4c", 0.0542, 0.25, 0.887], ["Cu", "4c", 0.0749, 0.25, 0.4558], ["Te", "4c", 0.3401, 0.25, 0.4613], ["Te", "4c", 0.4765, 0.25, 0.8307]], "relaxed_in": "r²SCAN+rVV10", "starting_structure": "a calculated one from the Materials Project"}, "values": {"slope_at_300_K_meV_per_K": null, "zero_point_shift_meV": null, "shift_at_300_K_meV": null, "change_from_0_to_300_K_meV": null, "band_gap_at_300_K_in_r²SCAN+rVV10_eV": null, "by_vibrations_at_a_fixed_lattice": {"slope_at_300_K_meV_per_K": -0.01, "zero_point_shift_meV": -24, "shift_at_300_K_meV": -24}, "valence_edge_at_a_fixed_lattice": {"at": "Γ", "slope_at_300_K_meV_per_K": -0.1, "zero_point_shift_meV": 6, "shift_at_300_K_meV": -22}, "conduction_edge_at_a_fixed_lattice": {"at": "a point near k = (0, 0, 0.17)", "slope_at_300_K_meV_per_K": -0.11, "zero_point_shift_meV": -18, "shift_at_300_K_meV": -45}, "frohlich_coupling": {"hole": 0.7, "electron": 0.83}, "frohlich_binding_meV": {"hole": 11, "electron": 13}, "frohlich_mass_m_e": {"hole": 0.48, "electron": 0.71}, "mean_electronic_permittivity": 10.5, "mean_static_permittivity": 16.1, "mean_polar_phonon_meV": 16, "mean_phonon_meV": 13, "rms_displacement_along_one_axis_pm": {"Cu": {"0 K": 5.5, "300 K": 13.9}, "Te": {"0 K": 3.9, "300 K": 10.1}, "Ba": {"0 K": 4.1, "300 K": 10.7}}}, "ground_state": {"method": "r²SCAN+rVV10", "program": "our DFT code", "energy_above_hull_meV_per_atom": 16, "band_gap_eV": 0.74, "band_gap_with_spin_orbit_eV": 0.63, "magnetic_order": "none"}, "notes_on_the_results": {"notes": ["Relaxed again for the vibrations, in the same cell, the atoms move by up to 0.01 Å.", "The thermal expansion is left out, since in the learned potential PET-OMAD, which relaxes the structure in place of DFT, some modes change so steeply with strain that the approximation fails by 300 K, as it does near a soft mode or in a very anharmonic crystal.", "Taken at face value it gives a mean linear coefficient of 10.1 × 10⁻⁶/K.", "Without the expansion there are no totals, and the values at a fixed lattice aren't those of a real crystal.", "Halving that mesh moves the shifts at 0 and 300 K by 12 and 2 meV, and the slope by 0.04 meV/K.", "The conduction edge's shift was taken 0.05 Å⁻¹ from it, at the nearest point that the sums' meshes hold, which makes it less sure.", "In VASP's runs for the vibrations, the gap between the wave vectors of the ground state's edges is 0.77 eV before any shift.", "The remaining notes are on the crystal's structure and ground state.", "Learned potentials relaxed some other structures of this formula and put them higher, and DFT didn't calculate them, so one may still be lower.", "The ground state's band edges weren't searched for again with spin–orbit coupling, so its gap with that may be too wide."]}, "run_times": {"this_property": ["Our DFT code, r²SCAN single point (20 atoms, 84 k-points): 25 s on 4 vCPUs (Intel Xeon 6975P-C).", "Our DFT code, r²SCAN DFPT permittivity and Born charges with their ground state (20 atoms, 84 k-points, 360-point k-mesh for the density and further k-points of its own for the field's response): 7.4 min on 16 vCPUs (AMD EPYC).", "The learned potential PET-OMAD, relaxation, and quasi-harmonic phonons in supercells (20-atom unit cell): 4.6 min on 4 vCPUs (AMD EPYC).", "Our DFT code, r²SCAN+rVV10 single point with band energies (20 atoms, 63 k-points, bands at 1 k-point): 10 s on 16 vCPUs (AMD EPYC)."]}}